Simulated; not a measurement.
{"formula": "LaNi3Zn9", "space_group": "C2/m", "property": "Bader charges", "method": {"name": "r²SCAN, with Bader's analysis of the density", "program": "our DFT code", "known_error": "In our tests on over 100 crystals, our DFT code's and VASP's mean charges of an element differed by 0.01 e in the median, and by about 0.3 e at most, in perchlorates, where our DFT code's match a calculation with all the electrons."}, "notes": ["Sites are numbered by element in the order of the structure's list, and are given only where an element's atoms differ by 0.05 e or more.", "A Bader charge is not an oxidation state: in a salt it's usually smaller, and in an alloy it also counts how the atoms share the space.", "Our own script averages the atoms' charges, and gives any maximum of the density on a bond between two like atoms of a non-metal or metalloid to those atoms.", "Electrons between the atoms, as in an electride, count as an atom's unless the density has a maximum there."], "structure": {"cell": {"a": 4.934, "b": 12.463, "c": 6.627, "beta": 111.29}, "sites": [["La", "2a", 0, 0, 0], ["Ni", "2c", 0, 0, 0.5], ["Ni", "4e", 0.25, 0.25, 0], ["Zn", "2d", 0, 0.5, 0.5], ["Zn", "8j", 0.1142, 0.3823, 0.225], ["Zn", "8j", 0.1575, 0.1783, 0.3423]], "relaxed_in": "r²SCAN", "starting_structure": "a calculated one from the Alexandria database"}, "values": {"mean_charges_e": {"La": 1.42, "Ni": -0.41, "Zn": -0.02}, "charges_of_unlike_sites_e": {"Ni1": -0.45, "Ni2": -0.39, "Zn1": -0.11, "Zn2": -0.04, "Zn3": 0.03}, "mean_basin_volumes_Å3": {"La": 20.6, "Ni": 13.6, "Zn": 14.3}}, "ground_state": {"method": "r²SCAN", "program": "our DFT code", "energy_above_hull_meV_per_atom": 47, "magnetic_order": "none"}, "run_times": {"this_property": ["Our DFT code, r²SCAN single point with Bader charges (13 atoms, 480 k-points): 29 s on 16 vCPUs (AMD EPYC)."]}}